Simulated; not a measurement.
{"material": "amorphous Si₇₀B₂₄Zr₆ oxynitride with 22% N", "family": "silicate glasses and oxynitrides", "design": {"base": "Si", "second": "Zr", "second_percent": 6, "third": "B", "third_percent": 24, "fourth": null, "fourth_percent": 0, "nitrogen": 22}, "nominal_atomic_percent": {"B": 8.91, "N": 13.83, "O": 49.04, "Si": 25.99, "Zr": 2.23}, "method": "The learned potential PET-MAD-S 1.6 cooled 6 melts of about 98 atoms (starting temperature 4100 to 4400 K) at 110 to 120 K/ps, with its pressure corrected to DFT's, to 45% of their starting temperature, and then to 300 K in a few ps. r²SCAN+rVV10 then relaxed each glass's atoms and volume at 0 K. Springs kept the hot anions from pairing. So fast a quench leaves more disorder than a real glass has, and the composition may really crystallise or unmix. VASP then calculated the cells in r²SCAN+rVV10 at one k-point, without spin. A cell counts as relaxed if no force is over 0.15 eV/Å. A learned potential proposes how the ions follow a strain or a field, and directions in which it slides are pinned. That can leave one cell's modulus a fifth too high. The moduli are Voigt's averages, an upper bound. Neighbours are counted within 1.32 times the cation's usual distance to its three nearest anions, and their means are over the cations. The mean bond length averages each kind of bond's median. The formation energy is from the elements' crystals and molecules, whose runs had their own cutoff and k-meshes, with no correction. The electrons' responses are plain r²SCAN's. The spectrum is of independent electrons on a finer mesh, with the empty bands raised by HSE06's shift. Tauc's line is fitted where α is 30,000 to 200,000 per cm, and no gap is given where it ends well below the cells' lowest transitions. The index is at 633 nm, from ε∞ in a finite field, with that spectrum's dispersion.", "check_against_measurements": {"summary": "Against measurements on dense films and bulk glasses of oxides and oxynitrides, this method's mean error, and its root-mean-square error in a change, were: density 1% low and 5% (45 cases); Young's modulus 18% low and 21% (29 cases); index 1% high and 3% (34 cases); dielectric constant κ 3% low and 37% (76 cases); Tauc gap 13% low and 23% (31 cases, and 1 with no value). Over amorphous materials of all sorts, they were 1% high and 2% for 50 bond lengths, and 1% high and 13% for 53 coordination numbers. No formation energy or thermal conductivity was compared.", "properties": {"density": {"bar": "met", "least_change_taken_as_resolved": "12%"}, "Young's modulus": {"bar": "missed, with an error in a change of 21% (23% among films), against a bar of 11% and 64% for predicting no change", "least_change_taken_as_resolved": "26%"}, "refractive index": {"bar": "missed, with an error in a change of 4.1% among films, against a bar of 3.5% and 19% for predicting no change", "least_change_taken_as_resolved": "7%"}, "dielectric constant κ": {"bar": "missed, with an error in a change of 37% (45% among films), against a bar of 15% and 90% for predicting no change", "least_change_taken_as_resolved": "57%"}, "Tauc gap": {"bar": "missed, with an error in a change of 23%, against a bar of 9% and 39% for predicting no change", "least_change_taken_as_resolved": "26%"}, "mean bond length": {"bar": "missed, with an error in a change of 2.7% among films, against a bar of 2% and 22% for predicting no change", "least_change_taken_as_resolved": "4%"}, "mean coordination number": {"bar": "missed, with an error in a change of 13% (15% among films), against a bar of 10% and 69% for predicting no change", "least_change_taken_as_resolved": "17%"}}}, "caution": "Some of these results are doubtful; see the notes after them.", "density_g_per_cm3": {"mean": 2.454, "standard_error": 0.056, "cells": 6}, "youngs_modulus_gpa": {"mean": 77.983, "standard_error": 4.67, "cells": 6}, "refractive_index": {"mean": 1.596, "standard_error": 0.012, "cells": 4}, "static_dielectric_constant": {"mean": 4.846, "standard_error": 0.165, "cells": 4}, "tauc_gap_ev": {"mean": 5.108, "standard_error": 0.265, "cells": 4}, "mean_coordination": {"mean": 3.785, "standard_error": 0.024, "cells": 6}, "mean_bond_length_angstrom": {"mean": 1.637, "standard_error": 0.006, "cells": 6}, "formation_energy_ev_per_atom": {"mean": -2.414, "standard_error": 0.014, "cells": 6}, "reuss_lower_bound_on_youngs_modulus_gpa": 67.161, "neighbours": {"B": {"N": {"number": 1.208, "median_distance_angstrom": 1.442}, "O": {"number": 1.642, "median_distance_angstrom": 1.37}}, "N": {"B": {"number": 0.79, "median_distance_angstrom": 1.442}, "Si": {"number": 1.84, "median_distance_angstrom": 1.724}, "Zr": {"number": 0.272, "median_distance_angstrom": 2.208}}, "O": {"B": {"number": 0.3, "median_distance_angstrom": 1.37}, "Si": {"number": 1.593, "median_distance_angstrom": 1.623}, "Zr": {"number": 0.155, "median_distance_angstrom": 2.011}}, "Si": {"N": {"number": 0.974, "median_distance_angstrom": 1.724}, "O": {"number": 3.02, "median_distance_angstrom": 1.623}}, "Zr": {"N": {"number": 1.692, "median_distance_angstrom": 2.208}, "O": {"number": 3.462, "median_distance_angstrom": 2.011}}}, "spectrum": {"note": "Near and below the gap it includes the defect states that so fast a quench leaves.", "photon_energy_ev": [4.1, 4.6, 5.1, 5.6, 6.1, 6.6, 7.1, 7.6, 8.1], "epsilon_2": [0.015, 0.022, 0.034, 0.076, 0.248, 0.36, 0.578, 0.983, 1.084]}, "notes_on_the_results": {"known_limit": "Over the 6 cells of amorphous Si₇₀B₂₄Zr₆ oxynitride with 22% N, 8 of the 53 B atoms have only two neighbours. The learned potential's fast quench often leaves such atoms, so boron's coordination here, and the properties that depend on it, needn't be a real glass's.", "remarks": ["HSE06's highest filled and lowest empty levels at Γ, which may be a defect's, lie 4.97, 5.19, 4.52, 3.05 eV apart in the cells. It puts the six levels on each side of the gap 1.03 eV further apart, on average, than r²SCAN does.", "Tauc's line is fitted to the cells' mean r²SCAN spectrum of independent electrons, raised by that much, where α is 30,000 to 200,000 cm⁻¹. α first reaches 10,000 cm⁻¹ at 5.50 eV and 100,000 cm⁻¹ at 7.05 eV.", "The cells' own indices are 1.628, 1.592, 1.592, 1.571, and those cells' mean density is 2.386 g/cm³."]}, "run_times": ["melt and quench on the learned potential PET-MAD-S 1.6 (with VASP's single points, to correct its pressure), 6 runs (97 to 102 atoms): 2,485 to 4,484 s each on 4 vCPUs (Intel Xeon).", "r²SCAN+rVV10 relaxation in VASP, 6 runs (97 to 102 atoms): 206 to 489 s each on 16 vCPUs (AMD EPYC, Intel Xeon).", "r²SCAN response to a field in VASP, 4 runs (97 to 102 atoms): 696 to 1,296 s each on 16 vCPUs (AMD EPYC, Intel Xeon).", "r²SCAN response to a field in VASP (again, by damped steps, as the Born charges had missed their sum rule), 2 runs (97 atoms): 1,379 to 2,317 s each on 16 vCPUs (AMD EPYC).", "r²SCAN+rVV10 force constants in VASP, 4 runs (97 to 102 atoms): 400 to 451 s each on 16 vCPUs (AMD EPYC, Intel Xeon).", "r²SCAN+rVV10 elastic constants in VASP, 6 runs (97 to 102 atoms): 504 to 1,819 s each on 16 vCPUs (AMD EPYC, Intel Xeon).", "HSE06 levels in VASP, 4 runs (97 to 102 atoms): 101 to 230 s each on 16 vCPUs (AMD EPYC).", "r²SCAN optical spectrum in VASP, 4 runs (97 to 102 atoms): 322 to 782 s each on 16 vCPUs (AMD EPYC, Intel Xeon)."]}